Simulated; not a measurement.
{"formula": "CsIn2TiBr6", "space_group": "Cm", "property": "relaxed structure and formation energy", "method": {"name": "r²SCAN+U+rVV10 (U = 1.4 eV on Ti)", "program": "dft", "known_error": "On oxides and halides with a U in our tests, it missed measured formation enthalpies by 0.03 eV per atom and volumes by 2% on average. Its competing phases and elements may have used any of our builds. Put on one zero, their energies agreed within 0.13 meV per atom in nine of ten, but about one magnetic run in fifty ended in another state."}, "notes": ["A learned potential took the relaxation's first steps, and DFT finished it. No distortion of lower symmetry was looked for, except any that an order of spins or orbitals brings, so the crystal may be unstable against one.", "The hull is built from a list of measured and predicted phases of these elements, in the same method. Most of those were relaxed by a learned potential and then loosely by DFT, which in a few left the potential's cell as it was.", "The energies of the metals with a U, and of O₂, F₂ and Cl₂, each have a shift that is fitted to measured formation enthalpies.", "A label such as Br1 counts that element's sites, in the structure's order.", "The formation energy is relative to bcc Cs, fcc In, Ti's fitted energy and solid Br₂.", "Our list of phases has no other structure of this formula, so none was compared.", "Its gap is called direct or indirect in the zone of the magnetic cell, which is twice as large as the crystal's primitive cell and folds its bands.", "In our tests on five chlorides and bromides, the gap in r²SCAN with a U was up to 1.5 eV too narrow.", "r²SCAN+U+rVV10 can choose the wrong magnetic order, or give one to a crystal that really has none.", "A U can give moments to a compound with one d electron that really has none, as it does the metal SrVO₃, and VO₂, whose ions really pair.", "With a U, an order of the d orbitals can distort a crystal far more than it really does."], "caution": "Some of these results are doubtful; see the notes after them.", "values": {"formation_energy_eV_per_atom": -1.297, "energy_above_hull_meV_per_atom": 21, "band_gap_eV": 0.64, "gap_is_direct": false, "least_direct_gap_eV": 0.71, "density_g_per_cm3": 4.47, "volume_Å3_per_atom": 33.04, "magnetic_order": "antiferromagnetic", "kind_of_order_is_decided_in_this_method": true, "net_moment_μB_per_formula_unit": 0.0, "dimensions_of_bonding": 3, "is_polar": true, "nearest_neighbours_Å": {"Ti–Br": 2.45, "In–Br": 3.05, "Cs–Br": 3.74}, "neighbours": {"Cs": "10 Br at 3.74 to 3.91 Å [2 more Br at 4.68 Å]", "In": "5 Br at 3.05 to 3.22 Å and 1 In at 3.18 Å [1 more Br at 3.78 Å]", "Ti": "6 Br at 2.45 to 2.70 Å [TiBr₆ octahedron, uneven bonds, angles 85 to 96°]", "Br1, Br3 and Br4": "1 Ti at 2.63 to 2.70 Å, 2 In at 3.05 to 3.22 Å and 2 Cs at 3.74 to 3.91 Å", "Br2": "1 Ti at 2.45 Å"}, "shortest_distances_of_other_pairs_Å": {"In–Ti": 3.99}, "lowest_mixture_of_other_formulas": [{"formula": "InBr", "space_group": "Cmcm", "share_of_atoms": 0.4, "formation_energy_eV_per_atom": -0.741, "structure_is_from": "the Materials Project"}, {"formula": "Cs3Ti2Br9", "space_group": "Cmc2_1", "share_of_atoms": 0.35, "formation_energy_eV_per_atom": -1.778, "structure_is_by_analogy": true}, {"formula": "CsTi2Br7", "space_group": "P2_1/m", "share_of_atoms": 0.25, "formation_energy_eV_per_atom": -1.596, "structure_is_by_analogy": true}], "energy_above_that_mixture_meV_per_atom": 21}, "structure": {"cell": {"a": 12.031, "b": 9.277, "c": 7.615, "beta": 128.98}, "sites": [["Cs", "2a", 0, 0, 0], ["In", "4b", 0.0286, 0.3284, 0.5089], ["Ti", "2a", 0.3027, 0, 0.8069], ["Br", "2a", 0.014, 0, 0.5064], ["Br", "2a", 0.5634, 0, 0.0951], ["Br", "4b", 0.2706, 0.2078, 0.0108], ["Br", "4b", 0.2931, 0.2016, 0.5548]], "relaxed_in": "r²SCAN+U+rVV10 (U = 1.4 eV on Ti)", "before_relaxation": {"source": "a calculated one from the Alexandria database", "space_group": "R3", "cell": {"a": 8.035, "c": 21.142}, "sites": [["Cs", "3a", 0, 0, 0], ["In", "3a", 0, 0, 0.1937], ["In", "3a", 0, 0, 0.7111], ["Ti", "3a", 0, 0, 0.5141], ["Br", "9b", 0.0663, 0.3952, 0.1131], ["Br", "9b", 0.0866, 0.691, 0.2575]]}}, "notes_on_the_results": {"notes": ["The crystal's relaxation began in space group R3 with 10 atoms in the primitive cell, and didn't keep that symmetry.", "Through its 5 Br, In shares a face with 1 Ti, and corners with 5 In (In–Br–In 161 to 174°) and 2 Ti. Through its 6 Br, Ti shares faces with 2 In, and corners with 4 In. That count leaves out Cs.", "The spins lie 7.6 Å or more apart and hardly couple, so they would be paramagnetic at all but the lowest temperatures.", "Occupations of the d shells' natural orbitals, out of 1 for each spin, with U = 1.4 eV on Ti: Ti, majority 0.99, 0.30, 0.22, 0.15, 0.11 and minority 0.24, 0.21, 0.10, 0.09, 0.05.", "The electrons with a U may settle in several states, and this is the lowest that a search found in this cell. The orbitals with a U have less symmetry than the starting structure, and the atoms were free to follow."]}, "run_times": {"relaxation_and_ground_state": ["The learned potential PET-MAD, first guess at the structure, which DFT may not use (10 atoms): 22 s on 4 vCPUs (Intel Xeon).", "r²SCAN+U+rVV10 single point (10 atoms, 3×3×3 k-mesh, spin-polarised): 80 s on 4 vCPUs (Intel Xeon).", "r²SCAN+U+rVV10 search for the lowest filling of the orbitals, 3 runs (spin-polarised, light settings): from 62 s (10 atoms, 8 k-points) to 7.0 min (10 atoms, 2×2×2 k-mesh) on 4 vCPUs (Intel Xeon), summing to 11 min.", "r²SCAN+U+rVV10 single point, 3 runs (10 atoms, 3×3×3 k-mesh, spin-polarised): 49 to 63 s each on 4 vCPUs (Intel Xeon), summing to 2.7 min.", "r²SCAN+U+rVV10 single point, 17 runs: from 11 s (10 atoms, 4×4×4 k-mesh, light settings) to 2.1 min (20 atoms, 75 k-points, spin-polarised) on 16 vCPUs (Intel Xeon), summing to 11 min.", "r²SCAN+U+rVV10 relaxation, 7 runs (10 atoms, spin-polarised): from 31 s (5×5×5 k-mesh, 2 steps) to 2.0 min (4×4×4 k-mesh, 16 steps) on 16 vCPUs, summing to 10 min.", "r²SCAN+U+rVV10 single point with band energies, 2 runs (20 atoms, 75 k-points, spin-polarised): 1.9 min (bands at 29 k-points) and 2.9 min (bands at 115 k-points) on 16 vCPUs (Intel Xeon).", "Together these used 8.0 vCPU-hours."]}}